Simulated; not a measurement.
{"formula": "RbK2UBr6", "space_group": "R3", "property": "band gap", "method": {"name": "HSE06, without phonons or spin–orbit coupling", "program": "dft", "known_error": "We have no test on such magnets, and in our tests on four magnetic dioxides of actinides HSE06 missed the measured gap by 0.3 eV on average."}, "notes": ["Spin–orbit coupling, which is left out, splits a partly filled f shell, and may change this gap markedly.", "Coordinates of k are in the reciprocal axes of the conventional cell.", "The remaining notes are on the crystal's structure and ground state.", "The ground state's moments on uranium are the spins alone, without the orbital moments that spin–orbit coupling brings. The real moments on uranium, and their order, may be quite different, or they may vanish.", "r²SCAN+U can choose the wrong magnetic order, or give one to a crystal that really has none."], "caution": "The crystal's structure or ground state is in some doubt; see the notes after the results.", "values": {"band_gap_eV": 3.11, "gap_type": "direct", "valence_top_at": "Γ", "conduction_bottom_at": "Γ", "least_direct_gap_eV": 3.11, "band_gap_with_spin_orbit_eV": null, "sizes_of_the_largest_moments_within_atomic_spheres_μB": {"U": 2.79}}, "structure": {"cell": {"a": 8.198, "c": 21.389}, "sites": [["Rb", "3a", 0, 0, 0], ["K", "3a", 0, 0, 0.2036], ["K", "3a", 0, 0, 0.7158], ["U", "3a", 0, 0, 0.5115], ["Br", "9b", 0.0475, 0.3444, 0.1065], ["Br", "9b", 0.059, 0.6723, 0.2651]], "relaxed_in": "r²SCAN+U (U = 1 eV on uranium)", "starting_structure": "a calculated one from the Alexandria database"}, "ground_state": {"method": "r²SCAN+U", "program": "dft", "energy_above_hull_meV_per_atom": 35, "band_gap_eV": 2.62, "band_gap_with_spin_orbit_eV": 2.39, "magnetic_order": "ferromagnetic", "kind_of_order_is_decided_in_this_method": false}, "notes_on_the_results": {"notes": ["Both edges belong to the majority spin.", "The valence bands are as high at the zone-boundary point k = (0.5, 0, 0.5), to within 0.01 eV.", "HSE06 with spin–orbit coupling isn't set up here for magnets. The change that the coupling makes in r²SCAN+U would leave a gap of 2.88 eV, but what it does to this partly filled shell there needn't hold in HSE06.", "The remaining notes are on the crystal's structure and ground state.", "The magnetic order is undecided, since the lowest states are too close to rank with confidence. The spins lie 8.2 Å or more apart and hardly couple, so they would be paramagnetic at all but the lowest temperatures."]}, "run_times": {"this_property": ["HSE06 single point with band energies, 2 runs (10 atoms, 16 k-points, bands at 3 k-points, spin-polarised): 2.2 to 3.2 min each on 16 vCPUs.", "PBEsol+U single point, 7 runs (10 atoms, 9 k-points, spin-polarised): 8 s to 2.0 min each on 4 vCPUs (Intel Xeon), summing to 9.2 min.", "PBEsol+U search for the lowest filling of the orbitals (10 atoms, 9 k-points, spin-polarised, light settings): 71 s on 4 vCPUs (Intel Xeon).", "Together these used 2.1 vCPU-hours."]}}